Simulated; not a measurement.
{"formula": "C4H8Cl3MnN", "space_group": "Cmc2_1", "property": "orbital make-up of the electronic states", "method": {"name": "r²SCAN+rVV10, with Löwdin's projections of the states", "program": "our DFT code", "known_error": "In our tests on 61 crystals, our DFT code and VASP agreed within 0.05 eV on a centre and 1 point on a share nine times in ten, but another choice of orbitals often changes a share by 10 to 60% of itself, and typically moves a centre by 0.1 eV, or by 0.3 for an early metal's d and 0.7 for a metal's p."}, "notes": ["Our DFT code projects the states on free atoms' orbitals, made orthogonal by Löwdin's method, and our own script averages over energy, so counts and shares are approximate.", "A shell's centre is the mean energy of the middle 80% of its filled states, over all its element's atoms, and its marks are the means around their 10% and 90% points. Its count includes its share of the bonds, so a formally empty shell has one too.", "Energies are from the valence-band top, and states are counted down to −12 eV. A shell may have gaps between its marks, so its centre is a mean and needn't be a level. Weight in a distant band can pull a mark far out, and the centre too.", "The shares of the highest filled and the lowest empty state are means over any states that are degenerate with them. Those within 0.3 eV can differ, since a flatter band nearby can outweigh that state.", "The rest of the states lies in shells that aren't named, such as most elements' outer s, or in no orbital, as between the atoms. Most metals' empty p shells aren't projected on, so their neighbours' counts and shares take in part of that weight.", "The remaining notes are on the crystal's structure and ground state.", "Without a U, the gap in r²SCAN+rVV10 of a compound with moments on an open d shell can be several times too narrow.", "r²SCAN+rVV10 can choose the wrong magnetic order, or give one to a crystal that really has none."], "caution": "Some of these results are doubtful; see the notes after them.", "values": {"filled_shells": {"N 2p": {"electrons_per_atom": 3.5, "centre_eV": -7.95, "lower_mark_eV": -10.1, "upper_mark_eV": -5.2}, "H 1s": {"electrons_per_atom": 0.6, "centre_eV": -6.61, "lower_mark_eV": -10.3, "upper_mark_eV": -3.4}, "Mn 3d": {"electrons_per_atom": 5.2, "centre_eV": -2.05, "lower_mark_eV": -3.7, "upper_mark_eV": -0.2}, "C 2p": {"electrons_per_atom": 2.9, "centre_eV": -5.43, "lower_mark_eV": -9.5, "upper_mark_eV": -1.6}, "Cl 3p": {"electrons_per_atom": 5.7, "centre_eV": -2.65, "lower_mark_eV": -4.1, "upper_mark_eV": -1.2}}, "shares_within_0.3_eV_of_the_valence_band_top_percent": {"Mn 3d": 49, "Cl 3p": 48, "C 2p": 1, "the rest": 2}, "shares_within_0.3_eV_of_the_conduction_band_bottom_percent": {"Mn 3d": 90, "Cl 3p": 3, "C 2p": 1, "H 1s": 1, "the rest": 5}, "shares_of_the_highest_filled_state_percent": {"Cl 3p": 49, "Mn 3d": 46, "C 2p": 2, "N 2p": 1, "the rest": 1}, "shares_of_the_lowest_empty_state_percent": {"Mn 3d": 89, "Cl 3p": 4, "the rest": 6}}, "structure": {"cell": {"a": 7.175, "b": 17.257, "c": 6.404}, "sites": [["N", "4a", 0, 0.1222, -0.0084], ["H", "4a", 0, 0.2449, 0.4052], ["H", "4a", 0, 0.3175, 0.0511], ["H", "8b", 0.1232, 0.1039, 0.2892], ["H", "8b", 0.1139, 0.0912, 0.9432], ["H", "8b", 0.1237, 0.2065, 0.7907], ["Mn", "4a", 0, 0.4981, 0.8763], ["C", "4a", 0, 0.1321, 0.2258], ["C", "4a", 0, 0.2015, 0.8894], ["C", "4a", 0, 0.2178, 0.2527], ["C", "4a", 0, 0.2553, 0.0715], ["Cl", "4a", 0, 0.3841, 0.6212], ["Cl", "8b", 0.2398, 0.4479, 0.1317]], "relaxed_in": "r²SCAN+rVV10", "starting_structure": "a measured one from the Crystallography Open Database"}, "ground_state": {"method": "r²SCAN+rVV10", "program": "our DFT code", "energy_above_hull_meV_per_atom": 133, "magnetic_order": "antiferromagnetic"}, "notes_on_the_results": {"notes": ["What a shell has below the lowest energy that is counted, as in the 2s bands of N, O and F, is left out, so its count can be short. That limit may run through a band here, so the marks and centres of N 2p and H 1s may depend on it."]}, "run_times": {"this_property": ["Our DFT code, r²SCAN+rVV10 single point with density of states (34 atoms, 4×4×4 k-mesh, 9×9×9 k-mesh for the density of states, spin-polarised): 3.6 min on 16 vCPUs (AMD EPYC)."]}}